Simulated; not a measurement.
{"formula": "Bi2O2Se", "space_group": "C2/c", "property": "surface energy and band edges", "of": {"face": "(1 1 -1)", "termination": "Se, with BiO at 0.24 Å beneath it as cut"}, "method": {"name": "r²SCAN+rVV10 on a slab, with HSE06 for the band edges that are marked so", "program": "dft", "known_error": "In our tests on ten faces, ionisation energies were on average 0.4 eV off in HSE06 and 0.8 in r²SCAN, and up to 1.1 and 1.7 too low (MgO), and seven faces' affinities 0.3 and 0.4 eV off on average, and up to 0.9 and 1.2; the surface energy is untested."}, "notes": ["Layers, chains or molecules can stay where the learned potential left them, with forces under the limit, so the outer atoms' moves are unsure.", "The slab is bare and stoichiometric. A learned potential (PET-OMat) chose its cut and starting positions, from which r²SCAN+rVV10 relaxed it, with its middle held. A reconstruction may have been missed.", "The remaining notes are on the crystal's structure and ground state.", "Without spin–orbit coupling, the gap in r²SCAN+rVV10 of a compound of Pb, Bi or Po can be far wider than the real one, as it is in PbTe and Bi₂Te₃.", "With spin–orbit coupling a gap in r²SCAN+rVV10 is usually too narrow, so it needn't be nearer the real one than the gap without."], "caution": "Some of these results are doubtful; see the notes after them.", "values": {"surface_energy_J_per_m2": 0.45, "ionisation_energy_eV": 5.06, "electron_affinity_eV": 3.8, "ionisation_energy_hse06_eV": 5.26, "electron_affinity_hse06_eV": 3.65, "gap_at_face_eV": 1.27, "tensile_surface_stress_averaged_over_directions_N_per_m": -0.2, "outer_atoms_move_out_from_slab_middle_A": {"Se": -0.05}}, "measured": ["Measured on Bi2O2Se (I4/mmm): ionisation energy 5.1 eV (n-type, valence band level)."], "structure": {"cell": {"a": 9.985, "b": 6.789, "c": 6.963, "beta": 123.51}, "sites": [["Bi", "8f", 0.1355, 0.1845, 0.1679], ["O", "8f", 0.1146, 0.0965, 0.4808], ["Se", "4e", 0, 0.576, 0.25]], "relaxed_in": "r²SCAN+rVV10", "starting_structure": "a calculated one from the Alexandria database", "slab": {"atoms": 50, "thickness_A": 24.1, "surface_cell": {"a": 6.04, "b": 6.82, "gamma": 98.1}}}, "ground_state": {"method": "r²SCAN+rVV10", "program": "dft", "energy_above_hull_meV_per_atom": 127, "magnetic_order": "none"}, "notes_on_the_results": {"notes": ["The surface stress isn't converged with thickness: a thinner slab gives 0.2 N/m.", "The final run, on a finer mesh than the relaxation's, leaves forces of up to 0.08 eV/Å, so the moves are rough.", "The cut breaks 4.9 Bi–O (2.25 Å) and 4.9 Bi–Se (2.93 Å) bonds per nm², besides 4.9 Bi–Se (3.44 Å) contacts, for the two new faces together.", "The values leave out spin–orbit coupling, which takes the crystal's gap from 1.27 to 1.09 eV, and can move both band edges.", "The remaining notes are on the crystal's structure and ground state.", "The crystal lies 127 meV per atom above another structure of this formula, one from the Materials Project in space group I4/mmm."]}, "run_times": {"this_property": ["The learned potential PET-OMat, first guess at the structure, which DFT may not use (10 atoms): 8 s on 4 vCPUs (Intel Xeon).", "The learned potential PET-OMat, screening and relaxations of candidate slabs, 3 runs (at most 128 atoms): from 39 s (1 face) to 6.3 min (15 faces) on 16 vCPUs, summing to 8.2 min.", "r²SCAN+rVV10 relaxation in a fixed cell, 6 runs (9 k-points, cell with vacuum): from 19 s (30 atoms, 6 steps) to 45 s (50 atoms, 9 steps) on 16 vCPUs (AMD EPYC), summing to 3.2 min.", "r²SCAN+rVV10 single point, 6 runs (cell with vacuum): from 11 s (30 atoms, 9 k-points) to 25 s (50 atoms, 12 k-points) on 16 vCPUs (AMD EPYC), summing to 1.7 min.", "r²SCAN+rVV10 single point, 6 runs: from 12 s (10 atoms, 54 k-points) to 33 s (30 atoms, 4 k-points, cell with vacuum) on 4 vCPUs (AMD EPYC), summing to 2.3 min.", "r²SCAN+rVV10 single point with band energies, 3 runs (cell with vacuum): from 44 s (50 atoms, 9 k-points, bands at 16 k-points) to 48 s (50 atoms, 12 k-points, bands at 20 k-points) on 16 vCPUs (AMD EPYC), summing to 2.3 min.", "r²SCAN+rVV10 single point with band energies, 2 runs (10 atoms, bands at 1 k-point): 11 s (36 k-points) and 16 s (80 k-points) on 4 vCPUs (AMD EPYC).", "HSE06 single point with band energies (10 atoms, 80 k-points, bands at 8 k-points): 28 s on 16 vCPUs (AMD EPYC).", "HSE06 single point, 3 runs (30 atoms, 4 k-points, cell with vacuum): 4.5 to 4.8 min each on 16 vCPUs (AMD EPYC), summing to 14 min.", "Together these used 8.2 vCPU-hours.", "These runs were for 3 cuts of its faces together."]}}